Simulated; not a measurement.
{"formula": "RbSn2Br5", "space_group": "I4/mcm", "property": "a U for most anions' p and metals' d shells, and the gap", "method": {"name": "ACBN0, starting from the crystal as relaxed in r²SCAN+rVV10", "program": "Octopus 16.4; Quantum ESPRESSO 7.5", "run_in": "PBEsol+U by ACBN0", "as_run": ["Octopus calculated a U, less its J, for each shell below, from its own orbitals and occupations by ACBN0, self-consistently in PBEsol, without spin or spin–orbit coupling and with no atom moved."], "by_quantity": ["band gap: PBEsol with ACBN0's U's"], "in_general": "ACBN0 gives most anions' p shells and most metals' filled or filling d shells a U, from their Hartree–Fock energy, self-consistently in PBEsol without spin–orbit coupling. Its orbitals aren't orthogonalised, which can change gaps by 1 eV. A magnet starts from its ground state's order, and its orbitals' states aren't searched. On 67 crystals, four magnetic, our tests missed measured gaps by 0.5 eV on average, and by up to 2.4. Octopus calculates the U's and the bands, and Quantum ESPRESSO checks the gap with the same U's. Our own scripts read the gaps from them."}, "notes": ["Octopus calculated a U, less its J, for each shell below, from its own orbitals and occupations by ACBN0, self-consistently in PBEsol, without spin or spin–orbit coupling and with no atom moved.", "The band edges were sought on the k-mesh, and at the ground state's own edges and nearest valleys."], "structure": {"cell": {"a": 8.355, "c": 14.604}, "sites": [["Rb", "4a", 0, 0, 0.25], ["Sn", "8h", 0.1777, 0.6777, 0], ["Br", "4c", 0, 0, 0], ["Br", "16l", 0.1605, 0.6605, 0.364]], "relaxed_in": "r²SCAN+rVV10", "starting_structure": "a calculated one from the Materials Project"}, "values": {"band_gap_by_ACBN0_in_eV": 2.96, "mean_U_of_the_most_electronegative_anion's_p_shell_by_ACBN0_in_eV": 5.1}, "notes_on_the_results": {"notes": ["Hubbard U: Sn 4d 17.17, Br1 4p 5.29 and Br2 4p 4.99 eV. No other shell gets one. A state counts towards a U by its share on that shell, so the U is smaller, often by half, where the shell's band mixes with another.", "Band gap: those U's give 2.96 eV (Quantum ESPRESSO, which checks it, gives 2.94 eV). It is indirect, and the least direct one is 3.15 eV. In plain PBEsol, on the same structure, the gap is 2.20 eV."]}, "run_times": {"this_calculation": ["Octopus, PBEsol ACBN0 self-consistent DFT+U ground state with a second run without U (16 atoms, 2×2×2 k-mesh, 56×50×56 real-space grid): 58 min on 16 vCPUs (AMD EPYC)."]}}